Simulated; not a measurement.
{"title": "On GaF₃(01-12) at its fivefold site, one Ga atom takes 2 tfac in exchange for the surface's halide", "sort": "ligand exchange", "process": "A model of a step in thermal atomic layer etching. Materials and reagents are varied systematically, so this pair needn't be a known or workable etch.", "surface": "GaF₃(01-12) at its fivefold site. The reacting atom is one of the top Ga atoms, chosen for its low coordination. It starts with 5 F as neighbours, of which no F is terminal.", "notation": "Each energy is that of its equation's right side less the left, so it's negative where energy is released. What isn't in square brackets is a gas. tfac is trifluoroacetylacetonate.", "series": [{"series": "On fluorides and fluorinated surfaces, a metal atom takes 2 tfac in exchange for the surface's halide", "what_changes": "the surface", "here": "GaF₃(01-12) at its fivefold site"}, {"series": "On GaF₃(01-12) at its fivefold site, one Ga atom takes 2 of an anionic ligand in exchange for the surface's halide", "what_changes": "the ligand", "here": "tfac"}, {"series": "On GaF₃(01-12) at its fivefold site, one Ga atom takes one tfac after another", "what_changes": "their number", "here": 2}], "method": {"slab": "The slab was cut from the crystal, at r²SCAN+rVV10's lattice, as a stoichiometric and nonpolar one whose ending the learned potential PET-MAD chose. Both its sides were relaxed in r²SCAN+rVV10 before its lowest atoms were held. For this record DFT relaxed all but the 56 held atoms of the slab's 192 (Ga₄₈F₁₄₄), in a periodic cell of 14.21 by 14.21 Å at 86° (2.01 nm²) that is 30 Å high.", "dft": "Plane-wave PAW DFT in our DFT code, with a cutoff of 570 eV (around which the plane waves fade out), the Γ point alone, Gaussian smearing of 0.02 eV and a dipole correction. Each gas is one molecule in a box, at the same cutoff. Structures were converged on r²SCAN+rVV10's own forces, to 0.03 eV/Å unless a doubt says otherwise, by our optimiser, in which a learned potential only chooses the next point. Each energy is then a single point with a search for lower electronic states, magnetic ones included. The values in HSE06-D3(BJ), rev-vdW-DF2, RPBE and ωB97M-V are such single points on r²SCAN+rVV10's structures, and not those methods' own minima or saddles. RPBE has no dispersion term, so can put a state that dispersion binds, as it does a large adsorbed molecule, far too high.", "search": "Each changed surface was searched with the potential PET-MAD-S 1.6, learned from r²SCAN without spin, with D3(BJ) added, in 144 to 720 relaxations from random starts, short hot dynamics, ligands placed anew and hops of anions. Only forms in which every ligand is whole and bonded to the reacting atom, and no other metal atom has moved by over 1.6 Å, were counted. Those counts include a deeper search, from new starts and with more moves of anions, for the surface with 2 tfac on its Ga atom and 2 F fewer and the surface without its Ga atom and 3 F. The vacancy was also searched without the limit on moves. More starts were then made from these states' forms and their relatives' (with other ligands, or more or fewer, on this slab or a like one), and most were first relaxed and ranked with a second learned potential. Such a start led DFT to the given form of [the surface without its Ga atom and 3 F, with its other metal atoms free to change sites]. This record's counts and times leave out that ranking, and the starts that weren't kept. Molecules' shapes and spins were searched with the learned potential OrbMol-v2. DFT relaxed the lowest one or few of each, and its own lowest is given. A lower form may exist.", "crystal": "The bulk crystal is GaF₃ in the space group R-3c, relaxed in r²SCAN+rVV10, with a 5×5×5 mesh of k-points."}, "known_errors": ["This sort missed our check against the temperatures at which chlorosilanes and TiCl₄ begin to etch fluoride powders, which tests only an order. Over 17 cases, the energy of an atom's whole removal from one flat face in r²SCAN+rVV10 put 28 of 38 like pairs (74%) in the measured order, where the mark was 75% and chance gives 50%. Those cases rest on seven slabs, and no other ligand or sort of surface was tested.", "A search with twice the effort and another seed led DFT to a form of one of the changed surfaces over 0.1 eV lower in 11 of 46 repeated cases (by up to 1.33 eV). Those repeats were made without any deeper search. On halides, slabs with 1.5 to 2.1 times the atoms changed 12 cases' energies by 0.076 eV on average (2.1% of their mean size), and by at most 0.22. VASP, on the same structures and where it found the same total moments, changed 26 cases' energies by 0.035 eV on average (1.3% of their mean size), and by at most 0.18. A finer k-mesh changed 24 cases' energies by 0.007 eV on average (0.2% of their mean size), and by at most 0.08.", "With two or more ligands on the atom, one search alone can miss a far lower form. ", "Molecules and crystals passed our check of the changes between like cases, against measured or tabulated enthalpies, which include the vibrations that these energies lack. r²SCAN+rVV10's mean errors, with their shares of the enthalpies' mean size, were 0.17 eV (5%) for 19 sublimations of halides, 0.10 eV (9%) for 13 gaseous dimers and adducts, 0.31 eV (33%) for 9 gas reactions that each exchange two to four F for Cl (half of it from InF₃ alone) and 0.33 eV (35%) for 4 reactions that form gaseous acetylacetonates. In the first two groups its values mostly lie above the enthalpies. On r²SCAN+rVV10's structures the four shares were 4, 8, 50 and 52% in HSE06-D3(BJ); 11, 10, 39 and 46% in rev-vdW-DF2; 43, 42, 41 and 53% in RPBE; 4, 5, 35 and 24% in ωB97M-V.", "Energies are electronic ones, extrapolated to no smearing, with no zero-point, thermal or entropy terms and no spin–orbit coupling. They hold for this slab and coverage, and the slab's size wasn't varied for this case.", "These are differences between minima. No barrier was calculated, nor any decomposition of the ligands, and each gas is the one written molecule, though some would condense or form larger ones."], "values": [{"quantity": "energy to take up the last ligand from its acid", "definition": "[the surface with 1 tfac on its Ga atom and 1 F fewer] + Htfac → [the surface with 2 tfac on its Ga atom and 2 F fewer] + HF", "eV": {"r²SCAN+rVV10": 0.52, "HSE06-D3(BJ)": 0.61, "rev-vdW-DF2": 0.6, "RPBE": 1.78, "ωB97M-V": 0.41}, "agreement": "The 4 methods with dispersion agree on the sign, and span 0.20 eV, or 38% of r²SCAN+rVV10's value. RPBE, without dispersion, has the same sign as r²SCAN+rVV10."}, {"quantity": "energy for the atom to leave with its ligands", "definition": "[the surface with 2 tfac on its Ga atom and 2 F fewer] → [the surface without its Ga atom and 3 F] + GaF(tfac)₂", "eV": {"r²SCAN+rVV10": 4.41, "HSE06-D3(BJ)": 3.56, "rev-vdW-DF2": 3.17, "RPBE": -0.29, "ωB97M-V": 4.26}, "agreement": "The 4 methods with dispersion agree on the sign, and span 1.24 eV, or 28% of r²SCAN+rVV10's value. RPBE, without dispersion, has the opposite sign to r²SCAN+rVV10."}, {"quantity": "energy for the atom to leave as its plain halide", "definition": "[the starting surface] → [the surface without its Ga atom and 3 F] + GaF₃", "eV": {"r²SCAN+rVV10": 4.76, "HSE06-D3(BJ)": 4.23, "rev-vdW-DF2": 3.73, "RPBE": 2.28, "ωB97M-V": 4.55}, "agreement": "The 4 methods with dispersion agree on the sign, and span 1.03 eV, or 22% of r²SCAN+rVV10's value. RPBE, without dispersion, has the same sign as r²SCAN+rVV10."}, {"quantity": "energy of the whole removal from this site", "definition": "[the starting surface] + 2 Htfac → [the surface without its Ga atom and 3 F] + GaF(tfac)₂ + 2 HF", "eV": {"r²SCAN+rVV10": 3.69, "HSE06-D3(BJ)": 3.22, "rev-vdW-DF2": 2.96, "RPBE": 1.91, "ωB97M-V": 3.4}, "agreement": "The 4 methods with dispersion agree on the sign, and span 0.73 eV, or 20% of r²SCAN+rVV10's value. RPBE, without dispersion, has the same sign as r²SCAN+rVV10."}, {"quantity": "energy of the vacancy's healing", "definition": "[the surface without its Ga atom and 3 F] → [the surface without its Ga atom and 3 F, with its other metal atoms free to change sites]", "eV": {"r²SCAN+rVV10": -1.06, "HSE06-D3(BJ)": -1.05, "rev-vdW-DF2": -1.06, "RPBE": -1.36, "ωB97M-V": -1.1}, "agreement": "The 4 methods with dispersion agree on the sign, and span 0.05 eV, or 5% of r²SCAN+rVV10's value. RPBE, without dispersion, has the same sign as r²SCAN+rVV10."}, {"quantity": "energy of the whole removal from the bulk crystal", "definition": "[one Ga atom's share of the bulk crystal] + 2 Htfac → GaF(tfac)₂ + 2 HF", "eV": {"r²SCAN+rVV10": 1.86, "HSE06-D3(BJ)": 1.52, "rev-vdW-DF2": 1.44, "RPBE": 0.77, "ωB97M-V": 1.61}, "agreement": "The 4 methods with dispersion agree on the sign, and span 0.42 eV, or 23% of r²SCAN+rVV10's value. RPBE, without dispersion, has the same sign as r²SCAN+rVV10."}], "notes": ["In the search for the surface with 2 tfac on its Ga atom and 2 F fewer, the learned potential met a form 1.44 eV below its own lowest, in which a ligand was no longer bonded to the reacting atom, and which DFT didn't calculate. That form was passed over, so the state may be metastable.", "The energies of leaving and removal are to the vacancy at the atom's own site. Adding the energy of healing gives them once its neighbours have moved."], "states": {"about": "All of these are r²SCAN+rVV10's, unless a key names another method. An atom's number is its place in the cell, and a bonded neighbour is any atom within about 1.3 times the sum of the covalent radii. A slab's gap and edges are those of the whole thin slab at its k-points, surface states and underside included, so they aren't the material's own. Where a molecule has no bound empty level, its LUMO is a state of its box. The dipole is the whole cell's, and is positive where its positive end is on top. Numbers differ from state to state. Positions are those of the reacting atom, its ligands and their bonded neighbours, or of the atoms around a vacancy, with the vacuum along +z.", "each": [{"state": "the starting surface", "formula": "Ga₄₈F₁₄₄", "bonded_neighbours_Å": {"Ga44": "F173 1.83, F96 1.84, F172 1.84, F171 1.85, F175 1.85"}, "bonds_that_tie_it_to_the_surface_Å": {"Ga44": [1.83, 1.84, 1.84, 1.85, 1.85]}, "bader_charges_e": {"Ga44": 2.23}, "gap_eV": {"r²SCAN+rVV10": 4.49, "HSE06-D3(BJ)": 6.03}, "band_edges_from_the_vacuum_eV": {"r²SCAN+rVV10": {"highest_filled": -10.25, "lowest_empty": -5.76}, "HSE06-D3(BJ)": {"highest_filled": -11.43, "lowest_empty": -5.4}}, "dipole_e_Å": 0.0, "positions_Å": "Ga44 1.17 7.77 14.68; F96 -0.48 7.32 15.37; F171 2.97 8.10 14.45; F172 1.01 9.45 15.44; F173 0.60 8.18 12.99; F175 1.55 5.98 14.48"}, {"state": "the surface with 1 tfac on its Ga atom and 1 F fewer", "formula": "Ga₄₈C₅H₄O₂F₁₄₆", "other_starts_relaxed_by_dft_lie_higher_by_eV": [0.25, 0.27, 0.53], "bonded_neighbours_Å": {"Ga44": "F171 1.87, F96 1.88, F172 1.89, F175 1.91, F173 1.91, O201 1.89"}, "bonds_that_tie_it_to_the_surface_Å": {"Ga44": [1.87, 1.88, 1.89, 1.91, 1.91]}, "ligands'_bonds_to_metal_atoms_Å": ["tfac: O192–Ga45 1.85, F196–Ga16 2.21, O201–Ga44 1.89"], "rise_from_its_starting_place_Å": 0.19, "bader_charges_e": {"Ga44": 2.23, "O192": -1.25, "O201": -1.24, "sum over the ligands": -0.61}, "gap_eV": {"r²SCAN+rVV10": 3.03, "HSE06-D3(BJ)": 3.95}, "dipole_e_Å": 1.12}, {"state": "the surface with 2 tfac on its Ga atom and 2 F fewer", "formula": "Ga₄₈C₁₀H₈O₄F₁₄₈", "other_starts_relaxed_by_dft_lie_higher_by_eV": [0.04, 0.12], "bonded_neighbours_Å": {"Ga44": "F171 1.87, F174 1.88, F170 1.92, F172 1.93, O205 1.90, O200 2.08"}, "bonds_that_tie_it_to_the_surface_Å": {"Ga44": [1.87, 1.88, 1.92, 1.93]}, "ligands'_bonds_to_metal_atoms_Å": ["tfac: O191–Ga16 1.92, O200–Ga15 2.04, O200–Ga44 2.08", "tfac: O205–Ga44 1.90, O214–Ga45 1.85"], "rise_from_its_starting_place_Å": 0.33, "bader_charges_e": {"Ga44": 2.22, "O191": -1.22, "O200": -1.25, "O205": -1.26, "O214": -1.26, "sum over the ligands": -1.25}, "gap_eV": {"r²SCAN+rVV10": 2.96, "HSE06-D3(BJ)": 3.81}, "band_edges_from_the_vacuum_eV": {"r²SCAN+rVV10": {"highest_filled": -7.61, "lowest_empty": -4.65}, "HSE06-D3(BJ)": {"highest_filled": -8.13, "lowest_empty": -4.32}}, "dipole_e_Å": 1.26, "positions_Å": "Ga15 -2.52 7.84 14.98; Ga16 -2.53 4.27 14.88; Ga44 1.17 7.67 15.01; Ga45 1.02 4.18 14.96; F170 2.97 8.09 14.47; F171 0.90 9.50 15.29; F172 0.61 8.00 13.20; F174 1.53 5.92 14.41; O191 -1.92 4.22 16.70; C192 -1.75 4.96 17.70; C193 -1.95 4.20 19.05; F194 -2.84 4.84 19.81; F195 -2.34 2.96 18.86; F196 -0.77 4.19 19.72; C197 -1.37 6.30 17.89; C198 -0.90 7.34 17.11; C199 -0.66 8.64 17.80; O200 -0.73 7.29 15.78; H201 -1.43 6.58 18.94; H202 -0.31 8.50 18.82; H203 0.03 9.29 17.26; H204 -1.63 9.14 17.85; O205 1.79 7.49 16.80; C206 2.25 7.04 17.88; C207 2.72 8.12 18.89; F208 3.93 7.86 19.37; F209 1.86 8.09 19.95; F210 2.68 9.33 18.38; C211 2.30 5.73 18.35; C212 1.71 4.63 17.72; C213 1.89 3.25 18.23; O214 0.94 4.83 16.69; H215 2.80 5.56 19.29; H216 2.59 2.71 17.58; H217 0.94 2.72 18.20; H218 2.29 3.25 19.24"}, {"state": "Htfac", "formula": "C₅H₅O₂F₃", "bonded_neighbours_Å": {"H1": "O11 1.02"}, "bader_charges_e": {"H1": 0.65, "O11": -1.19}}, {"state": "HF", "formula": "HF", "bonded_neighbours_Å": {"H1": "F2 0.92"}, "bader_charges_e": {"H1": 0.72, "F2": -0.72}}, {"state": "the surface without its Ga atom and 3 F", "formula": "Ga₄₇F₁₄₁", "other_starts_relaxed_by_dft_lie_higher_by_eV": [0.08, 0.1, 0.12, 0.19], "bonded_neighbours_Å": {"F170": "Ga40 1.77", "F172": "Ga44 1.72", "F95": "Ga15 1.73", "Ga47": "F180 1.72, F158 1.84, F173 1.89, F166 1.92, F76 1.93", "Ga44": "F172 1.72, F168 1.85, F169 1.89, F98 1.91, F171 1.92", "Ga45": "F179 1.72, F140 1.83, F127 1.86, F148 1.94, F167 1.97", "Ga31": "F174 1.86, F138 1.87, F141 1.90, F139 1.91, F137 1.92, F140 1.94"}, "gap_eV": {"r²SCAN+rVV10": 4.33, "HSE06-D3(BJ)": 5.87}, "dipole_e_Å": 0.64, "positions_Å": "Ga31 8.52 7.81 14.83; Ga44 1.09 4.17 14.93; Ga45 5.00 7.67 15.12; Ga47 1.45 11.27 14.92; F95 12.64 7.85 16.36; F170 0.66 8.26 12.97; F172 1.39 5.84 15.25"}, {"state": "GaF(tfac)₂", "formula": "GaC₁₀H₈O₄F₇", "bonded_neighbours_Å": {"Ga1": "F2 1.75, O17 1.90, O3 1.90, O12 1.96, O26 1.97"}, "bader_charges_e": {"Ga1": 2.08, "F2": -0.74, "O3": -1.21, "O12": -1.22, "O17": -1.21, "O26": -1.22}, "homo_lumo_gap_eV": {"r²SCAN+rVV10": 3.69, "HSE06-D3(BJ)": 4.55}, "positions_Å": "Ga1 10.81 10.75 10.69; F2 10.08 12.03 11.64; O3 11.15 11.01 8.84; C4 12.18 11.58 8.34; C5 12.06 11.74 6.82; F6 10.99 12.48 6.52; F7 13.14 12.34 6.28; F8 11.92 10.55 6.24; C9 13.31 12.01 8.99; C10 13.50 11.84 10.38; C11 14.76 12.30 11.03; O12 12.65 11.29 11.13; H13 14.10 12.48 8.41; H14 15.48 12.70 10.32; H15 15.20 11.47 11.58; H16 14.51 13.06 11.77; O17 11.27 9.10 11.52; C18 10.47 8.12 11.72; C19 11.13 7.00 12.54; F20 12.21 6.54 11.89; F21 11.53 7.48 13.72; F22 10.31 5.97 12.76; C23 9.17 7.97 11.28; C24 8.54 8.94 10.48; C25 7.13 8.72 10.02; O26 9.09 10.01 10.11; H27 8.64 7.07 11.55; H28 6.48 9.39 10.59; H29 7.04 9.00 8.97; H30 6.80 7.69 10.17"}, {"state": "GaF₃", "formula": "GaF₃", "bonded_neighbours_Å": {"Ga1": "F4 1.72, F2 1.72, F3 1.72"}, "bader_charges_e": {"Ga1": 2.07, "F4": -0.69}}, {"state": "the surface without its Ga atom and 3 F, with its other metal atoms free to change sites", "formula": "Ga₄₇F₁₄₁", "other_starts_relaxed_by_dft_lie_higher_by_eV": [0.74, 0.94, 0.95, 1.15, 1.26], "bonded_neighbours_Å": {"F172": "Ga45 1.95, Ga44 1.96", "Ga45": "F95 1.85, F170 1.86, F169 1.90, F172 1.95, F97 1.98, F96 1.99", "F169": "Ga45 1.90, Ga47 1.97", "F170": "Ga45 1.86, Ga40 1.89", "F95": "Ga45 1.85, Ga15 1.92", "Ga15": "F174 1.71, F179 1.89, F99 1.90, F177 1.91, F95 1.92", "Ga31": "F139 1.72, F138 1.84, F137 1.90, F166 1.91, F127 2.01", "Ga16": "F102 1.85, F101 1.87, F100 1.89, F177 1.90, F99 1.91, F98 1.93"}, "gap_eV": {"r²SCAN+rVV10": 4.44, "HSE06-D3(BJ)": 5.98}, "dipole_e_Å": 0.3}]}, "run_times": ["r²SCAN+rVV10 relaxation in our DFT code, with the learned potential PET-MAD choosing the steps, 19 runs (188 to 218 atoms): 59 to 570 s each on 16 vCPUs (AMD EPYC, AMD EPYC 9755, Intel Xeon).", "r²SCAN+rVV10 single point in our DFT code, with a search for lower electronic states, 19 runs (188 to 218 atoms): 98 to 480 s each on 16 vCPUs (AMD EPYC, AMD EPYC 9755, Intel Xeon, Intel Xeon 6975P-C).", "search for low forms with the learned potential PET-MAD and D3(BJ), 7 runs (188 to 218 atoms): 2,524 to 14,718 s each on 16 vCPUs (AMD EPYC, Intel Xeon).", "search for low forms with the learned potential PET-MAD and D3(BJ) (192 atoms): 2,441 s on 32 vCPUs (Intel Xeon).", "rev-vdW-DF2 single point in our DFT code, with a search for lower electronic states, 5 runs (188 to 218 atoms): 71 to 220 s each on 16 vCPUs (AMD EPYC, AMD EPYC 9755, Intel Xeon 6975P-C).", "RPBE single point in our DFT code, with a search for lower electronic states, 5 runs (188 to 218 atoms): 50 to 176 s each on 16 vCPUs (AMD EPYC, AMD EPYC 9755, Intel Xeon 6975P-C).", "HSE06-D3(BJ) single point in our DFT code, with a search for lower electronic states, 2 runs (188 to 192 atoms): 20 to 21 s each on one H200.", "ωB97M-V single point in our DFT code, with a search for lower electronic states (192 atoms): 58 s on one H200.", "HSE06-D3(BJ) single point in our DFT code, with a search for lower electronic states (205 atoms): 1,119 s on 16 vCPUs (Intel Xeon 6975P-C).", "a run of our DFT code that needed more memory (205 atoms): 876 s on 16 vCPUs (Intel Xeon 6975P-C).", "ωB97M-V single point in our DFT code, with a search for lower electronic states, 4 runs (188 to 218 atoms): 59 to 78 s each on one H100.", "HSE06-D3(BJ) single point in our DFT code, with a search for lower electronic states, 2 runs (188 to 218 atoms): 21 to 33 s each on one H100.", "search for a molecule's low forms with the learned potential OrbMol-v2, 4 runs (2 to 30 atoms): 16 to 408 s each on 8 vCPUs (AMD EPYC).", "r²SCAN+rVV10 relaxation of a molecule in our DFT code, with the learned potential OrbMol-v2 choosing the steps, 4 runs (2 to 30 atoms): 12 to 72 s each on 16 vCPUs (AMD EPYC, Intel Xeon).", "r²SCAN+rVV10 single point of a molecule in our DFT code, with a search for lower electronic states, 2 runs (15 to 30 atoms): 43 to 94 s each on 16 vCPUs (AMD EPYC, Intel Xeon 6975P-C).", "rev-vdW-DF2 single point of a molecule in our DFT code, with a search for lower electronic states, 2 runs (15 to 30 atoms): 20 to 79 s each on 16 vCPUs (AMD EPYC, Intel Xeon).", "RPBE single point of a molecule in our DFT code, with a search for lower electronic states, 2 runs (15 to 30 atoms): 10 to 51 s each on 16 vCPUs (AMD EPYC, Intel Xeon).", "HSE06-D3(BJ) single point of a molecule in our DFT code, with a search for lower electronic states (15 atoms): 19 s on one H200.", "ωB97M-V single point of a molecule in our DFT code, with a search for lower electronic states (15 atoms): 22 s on one H200.", "r²SCAN+rVV10 single point of a molecule in our DFT code, with a search for lower electronic states, 2 runs (2 to 4 atoms): 29 to 32 s each on 8 vCPUs (AMD EPYC).", "rev-vdW-DF2 single point of a molecule in our DFT code, with a search for lower electronic states, 2 runs (2 to 4 atoms): 18 to 20 s each on 8 vCPUs (AMD EPYC).", "RPBE single point of a molecule in our DFT code, with a search for lower electronic states, 2 runs (2 to 4 atoms): 9 to 10 s each on 8 vCPUs (AMD EPYC).", "HSE06-D3(BJ) single point of a molecule in our DFT code, with a search for lower electronic states, 2 runs (2 to 4 atoms): 19 to 23 s each on 8 vCPUs (AMD EPYC).", "ωB97M-V single point of a molecule in our DFT code, with a search for lower electronic states, 2 runs (2 to 4 atoms): 61 to 66 s each on 8 vCPUs (AMD EPYC).", "HSE06-D3(BJ) single point of a molecule in our DFT code, with a search for lower electronic states (30 atoms): 14 s on one H100.", "ωB97M-V single point of a molecule in our DFT code, with a search for lower electronic states (30 atoms): 37 s on one H100.", "r²SCAN+rVV10 single point of the bulk crystal in our DFT code, with a search for lower electronic states (8 atoms): 5 s on 16 vCPUs (AMD EPYC).", "rev-vdW-DF2 single point of the bulk crystal in our DFT code, with a search for lower electronic states (8 atoms): 5 s on 16 vCPUs (AMD EPYC).", "RPBE single point of the bulk crystal in our DFT code, with a search for lower electronic states (8 atoms): 4 s on 16 vCPUs (AMD EPYC).", "HSE06-D3(BJ) single point of the bulk crystal in our DFT code, with a search for lower electronic states (8 atoms): 56 s on 16 vCPUs (AMD EPYC).", "ωB97M-V single point of the bulk crystal in our DFT code, with a search for lower electronic states (8 atoms): 18 s on one H200."]}